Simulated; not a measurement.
{"stack_from_the_bottom_up": "Ir(111) | about 7.5 O atoms per nm² | Ir(111)", "subject": "The electrical resistance and the adhesion of a join that holds foreign atoms, such as an etch, a precursor or the air leaves, as at the floor of a via in a chip's wiring.", "series": ["Conductors on both sides of about 7.5 O atoms per nm² (what changes is the conductor)", "O between two crystals of Ir(111) (what changes is its amount)", "About 7.5 foreign atoms per nm² between two crystals of Ir(111) (what changes is their element)"], "method": {"structure": "Plane-wave PAW r²SCAN in our DFT code, at 0 K, with a smooth cutoff centred on 570 eV and no spin–orbit coupling. The slab has 93 atoms and 58 Å², with vacuum beyond it and a dipole correction. Its crystals share one plane lattice, at which each bulk was relaxed along the normal. Each lead's outer planes keep that bulk's spacing, and the upper ones move as one block. The rest was relaxed with 12 k-points in the plane and 0.2 eV of Gaussian smearing, without spin.", "search": "The learned potentials PET-MAD-XS and PET-MAD proposed forms, in 1,530 relaxations and short anneals. Those varied each crystal's translation and twin, the foreign atoms' places, and the number of each lead's atoms at its face (by whole formula units), which come from or go to its bulk. 2 of 4 independent searches ended within 0.01 J/m² of PET-MAD's lowest. r²SCAN relaxed 13 forms, and the lowest that kept both leads' crystals whole is given. The faces, their orientation and the repeat were chosen, and the foreign atoms were kept at the join and from forming a gas's molecules, so their loss wasn't tried.", "resistance": "Landauer transmission at zero bias between two semi-infinite perfect crystals, from plane-wave PAW DFT in our DFT code, in r²SCAN, PBEsol, LAK (the meta-GGA of Lebeda, Aschebrock and Kümmel) and PBEsol+SOC (with spin–orbit coupling), all on one structure. The junction's potential comes from a slab of 183 atoms, with about 15 Å or more of each crystal, k-points that span 38 Å or more, a Gaussian smearing of 0.1 eV and no search for lower electronic states. Each crystal's potential comes from a bulk run of its own. The plane waves fade out smoothly around 570 eV in r²SCAN, 510 eV in PBEsol, 570 eV in LAK and 510 eV in PBEsol+SOC. The conductance per area, G, is averaged over the electrons' energies at 300 K, with the atoms at rest, and is summed over 100 inequivalent k-points in r²SCAN, on a fixed mesh of 14×14. With G₁ and G₂ the perfect crystals' ballistic conductances, the specific resistance is 1/G − (1/G₁ + 1/G₂)/2, a formula that takes the arriving electrons' directions to be randomised. 1 fΩ m² is 10⁻¹⁵ Ω m².", "adhesion": "The work of separation is the least that was found for a cut at the join, with the foreign atoms free to take any place on either face, so a fast crack may need more. The leads' atoms only relax after each such move, though that can rebuild a face. None comes from or goes to the bulk on parting, so the faces keep any vacancies of the join. The potentials relaxed 690 partings, and r²SCAN their best 6. Those came from two independent searches, whose works agreed within 0.01 J/m². They tried other places for the foreign atoms only in cuts that ran among them or within about a plane of the nearest, though then from any depth, and only relaxed the other cuts. Each half keeps the stack's plane lattice, and was shaken and relaxed by r²SCAN, with no other search for reconstructions. The energies are single points with 28 k-points and 0.15 eV of smearing, extrapolated to none, each with a search for lower electronic states, which tries other magnetic orders in r²SCAN only. PBEsol and RPBE use r²SCAN's structures, scaled evenly to their own mean volume of the two leads."}, "checks_and_errors": {"resistance": "This method missed its lab check. On sharp joins of 27 pairs of elemental metals, the main method differed from the resistances measured in cold, mostly sputtered multilayers by a factor of 1.8 on average, with 16 too high, and several off by over threefold. A magnet counted by a quarter of the sum of its two spins' resistances. Without the 4 pairs that mix most in those samples the mean factor was 1.6. Where two pairs' measurements differ by over 75%, it ordered them rightly 83% of the time. Through a layer of h-BN it was many orders of magnitude under the one measurement, whose transferred sheet may not have been in clean contact. We found no usable measurement for a conducting liner, a residue or a compound's join. As a second code, SIESTA with TBtrans repeated 88 of our smaller junctions in PBEsol, on the same structures and by the same formula. Of those, 53 had a liner or residue, and 81 were drawn at random. It gave no result on 2 more. It hadn't finished 2 more. Our DFT code's whole resistance differed from SIESTA's by a median 1.9%, and by at most 17%.", "adhesion": "Works of adhesion missed our lab check, on 12 similar pairs, nearly all with Cu. Clean cells at 0 K differed from the measurements, most of which were made hot, by 99% of their size on average (10 too high).", "our_tests_of_these_stacks": "In 12 stacks, longer leads with refined k-points moved the resistance by under 4%, but by 9% through graphene. In eight, denser k-points moved the work by under 1%. The structure is far less sure. Nearly tied forms have differed twofold in resistance. In ten such joins a repeat of 1.6 to 2 times the area, with nearly the same amount, changed the resistance by a median 11% and by up to 33%. It changed the work by a median 11% and by up to 43%, except that the weakest join's doubled. Those changes include any misses of the searches. In 12 drawn at random, a search of twice the effort from another seed ended over 0.01 J/m² lower twice and higher twice, by up to 0.09 J/m² (about 4% of a typical work). ", "limits": "A join with foreign atoms is in the lowest form that was found with the conductors' faces free to rearrange, and not as a process would leave it. Leads of one conductor are aligned or twinned, so their clean join has no ordinary grain boundary and little or no resistance, whereas two conductors' has its own. The repeat is too small for wide islands. Semilocal functionals can make an oxide or a halide conduct too well."}, "layers_in_r²SCAN": {"lower Ir": {"crystal": "fcc", "surface_cells": 9, "principal_strains_in_the_plane_percent": [0.0, 0.0], "strain_along_the_normal_percent": 0.0}, "O": {"atoms": {"O": 4}, "atoms_per_nm2": 6.9, "range_of_their_heights_A": 2.02}, "upper Ir": {"crystal": "fcc", "surface_cells": 9, "principal_strains_in_the_plane_percent": [0.0, 0.0], "strain_along_the_normal_percent": 0.0, "least_angle_between_its_closest_rows_and_those_of_the_crystal_below_deg": 0, "orientation": "the lower lead's"}, "the_conductor's_atoms_at_the_join_beyond_two_perfect_faces": -1}, "resistance": {"by_method": {"r²SCAN": {"specific_resistance_fOhm_m2": 0.347, "conductance_per_fOhm_m2": 1.143, "perfect_crystal's_ballistic_conductance_per_fOhm_m2": 1.9, "percent_of_channels_reflected": 39.7, "change_in_the_resistance_on_every_other_k_point_percent": 0.3}, "PBEsol": {"specific_resistance_fOhm_m2": 0.336, "conductance_per_fOhm_m2": 1.158, "perfect_crystal's_ballistic_conductance_per_fOhm_m2": 1.9, "percent_of_channels_reflected": 38.9, "change_in_the_resistance_on_every_other_k_point_percent": 1.0}, "LAK": {"specific_resistance_fOhm_m2": 0.362, "conductance_per_fOhm_m2": 1.111, "perfect_crystal's_ballistic_conductance_per_fOhm_m2": 1.86, "percent_of_channels_reflected": 40.3, "change_in_the_resistance_on_every_other_k_point_percent": 0.1}, "PBEsol+SOC": {"specific_resistance_fOhm_m2": 0.372, "conductance_per_fOhm_m2": 1.082, "perfect_crystal's_ballistic_conductance_per_fOhm_m2": 1.81, "percent_of_channels_reflected": 40.2, "change_in_the_resistance_on_every_other_k_point_percent": 1.1}}, "range_across_methods_as_percent_of_their_mean": 10.1, "what_it_adds_to_a_via_of_10_by_10_nm_in_r²SCAN_ohm": 3.47}, "adhesion": {"the weakest cut": {"work_of_separation_J_m2": {"r²SCAN": 2.76, "PBEsol": 2.89, "RPBE": 1.78}, "O_atoms_on_each_half": {"lower": 1, "upper": 3}, "outer_layers_of_each_relaxed_half_ending_at_its_face": {"lower": "9 Ir / 9 Ir / 1 O", "upper": "9 Ir / 8 Ir / 3 O"}, "work_functions_of_the_parted_faces_in_r²SCAN_eV": {"lower half": 5.68, "upper half": 5.9}}}, "other_low_forms": [{"upper_lead's_orientation": "turned by 180° about the normal from the given form's", "r²SCAN_energy_over_the_given_form_J_m2": 0.098, "r²SCAN_specific_resistance_fOhm_m2": 0.425}], "with_copper_for_comparison": {"Cu(111) | about 7.5 O atoms per nm² | Cu(111)": {"specific_resistance_fOhm_m2": {"r²SCAN": 1.27, "PBEsol": 1.19, "LAK": 1.32}, "work_of_separation_J_m2": {"r²SCAN": 1.55, "PBEsol": 1.49, "RPBE": 0.67}}}, "bonds_and_charges_in_r²SCAN": {"O": {"its_atoms": {"O": {"atoms": 4, "mean_bader_charge_e": -0.84}}, "their_neighbours": {"O-O": {"shortest_A": 2.37}, "O-Ir": {"shortest_A": 1.94, "within_2.48_A": {"for_each_atom": 3.0, "mean_A": 1.95}}}, "the_leads'_atoms_within_its_range_of_heights": {"Ir": {"atoms": 8, "mean_bader_charge_e": 0.23}}, "the_leads'_atoms_that_it_touches_beyond_that_range": {"Ir": {"atoms": 6, "mean_bader_charge_e": 0.28}}}, "the leads' deeper relaxed planes": {"lower Ir": {"Ir": {"atoms": 18, "mean_bader_charge_e": 0.0}}, "upper Ir": {"Ir": {"atoms": 15, "mean_bader_charge_e": 0.0}}}, "net_bader_charge_e_per_nm2": {"O": -5.8}}, "notes": ["From the bottom up, the repeat's layers of atoms around the O are 9 Ir / 9 Ir / 3 O / 8 Ir / 1 O / 9 Ir / 9 Ir, with 2.2, 1.8, 0.7, 1.4, 0.9 and 2.2 Å between their mean heights. The plane there that the fewest bonds between the leads' atoms cross has 66% as many as in the lower crystal, counting a bond as fading from 2.8 to 3.13 Å."], "structure": {"about": "The relaxed slab. Its first 18 atoms and its next 18 are perfect crystal, which the lower and the upper lead continue.", "cell_A": [[8.1564, 0.0, 0.0], [-4.0782, 7.0637, 0.0], [0.0, 0.0, 34.0]], "atoms_A": [["Ir", 2.719, 3.139, 8.72], ["Ir", 1.359, 5.494, 8.72], ["Ir", 4.078, 0.785, 8.72], ["Ir", 5.438, 3.139, 8.72], ["Ir", 4.078, 5.494, 8.72], ["Ir", 6.797, 0.785, 8.72], ["Ir", 0.0, 3.139, 8.72], ["Ir", -1.359, 5.494, 8.72], ["Ir", 1.359, 0.785, 8.72], ["Ir", 1.359, 3.924, 6.5], ["Ir", 0.0, 6.279, 6.5], ["Ir", 2.719, 1.57, 6.5], ["Ir", 4.078, 3.924, 6.5], ["Ir", 2.719, 6.279, 6.5], ["Ir", 5.438, 1.57, 6.5], ["Ir", -1.359, 3.924, 6.5], ["Ir", -2.719, 6.279, 6.5], ["Ir", 0.0, 1.57, 6.5], ["Ir", 2.716, -0.002, 24.493], ["Ir", 1.357, 2.353, 24.493], ["Ir", -0.003, 4.708, 24.493], ["Ir", 5.435, -0.002, 24.493], ["Ir", 4.075, 2.353, 24.493], ["Ir", 2.716, 4.708, 24.493], ["Ir", -0.003, -0.002, 24.493], ["Ir", -1.362, 2.353, 24.493], ["Ir", -2.722, 4.708, 24.493], ["Ir", -0.003, 6.277, 26.713], ["Ir", 2.716, 1.568, 26.713], ["Ir", 1.357, 3.923, 26.713], ["Ir", 2.716, 6.277, 26.713], ["Ir", 5.435, 1.568, 26.713], ["Ir", 4.075, 3.923, 26.713], ["Ir", -2.722, 6.277, 26.713], ["Ir", -0.003, 1.568, 26.713], ["Ir", -1.362, 3.923, 26.713], ["Ir", 6.793, 0.786, 15.437], ["Ir", 5.427, 3.134, 15.193], ["Ir", 4.077, 5.49, 15.437], ["Ir", 1.362, 0.786, 15.435], ["Ir", -0.003, 3.142, 15.493], ["Ir", -1.359, 5.49, 15.493], ["Ir", 4.076, 0.792, 15.194], ["Ir", 2.724, 3.134, 15.194], ["Ir", 1.354, 5.491, 15.491], ["Ir", 5.463, 1.552, 13.115], ["Ir", 4.076, 3.955, 13.115], ["Ir", 2.717, 6.278, 13.195], ["Ir", -0.003, 1.568, 13.196], ["Ir", -1.338, 3.937, 13.145], ["Ir", -2.722, 6.277, 13.196], ["Ir", 2.69, 1.553, 13.115], ["Ir", 1.334, 3.937, 13.144], ["Ir", -0.002, 6.25, 13.144], ["Ir", 4.077, 2.354, 10.917], ["Ir", 2.712, 4.715, 10.921], ["Ir", 1.361, 7.055, 10.921], ["Ir", -1.352, 2.356, 10.921], ["Ir", -2.714, 4.715, 10.921], ["Ir", -0.001, -0.001, 10.934], ["Ir", 1.349, 2.355, 10.922], ["Ir", -0.002, 4.708, 10.893], ["Ir", -1.364, 7.055, 10.922], ["Ir", -0.003, -0.001, 17.739], ["Ir", -2.752, 4.844, 17.83], ["Ir", 1.254, 2.258, 17.829], ["Ir", 2.746, 4.844, 17.83], ["Ir", -1.496, 7.02, 17.829], ["Ir", -1.259, 2.259, 17.83], ["Ir", 1.49, 7.02, 17.83], ["Ir", -0.002, 1.582, 20.051], ["Ir", -1.355, 3.927, 20.03], ["Ir", -2.709, 6.271, 20.051], ["Ir", 2.589, 1.495, 20.081], ["Ir", 1.35, 3.927, 20.032], ["Ir", -0.003, 6.269, 20.031], ["Ir", 5.564, 1.494, 20.081], ["Ir", 4.076, 4.071, 20.081], ["Ir", 2.704, 6.271, 20.051], ["Ir", 1.358, 0.784, 22.306], ["Ir", -0.002, 3.14, 22.285], ["Ir", -1.36, 5.492, 22.285], ["Ir", 4.076, 0.785, 22.287], ["Ir", 2.718, 3.137, 22.287], ["Ir", 1.356, 5.492, 22.284], ["Ir", 6.795, 0.784, 22.306], ["Ir", 5.434, 3.137, 22.286], ["Ir", 4.076, 5.492, 22.306], ["O", 2.892, 3.037, 17.139], ["O", 5.259, 3.037, 17.138], ["O", 4.076, 0.986, 17.139], ["O", 4.076, 2.353, 19.157], ["Ir", -0.002, 4.708, 17.726]]}, "run_times": ["r²SCAN relaxation of a bulk crystal, in our DFT code (1 atoms): 6 s on 8 vCPUs (AMD EPYC).", "r²SCAN relaxation of the bulk crystals on their common plane lattice, in our DFT code (1 atoms): 10 s on 8 vCPUs (AMD EPYC).", "search for the stack's forms with the learned potentials PET-MAD-XS and PET-MAD, 4 runs (92 to 93 atoms): 1,476 to 2,237 s each on 16 vCPUs (AMD EPYC, Intel Xeon).", "r²SCAN relaxation of the stack, in our DFT code, 13 runs (91 to 93 atoms): 15 to 35 s each on one H200.", "r²SCAN single point of a strained bulk crystal, in our DFT code (1 atoms): 11 s on 8 vCPUs (AMD EPYC).", "r²SCAN single point, in our DFT code, 4 runs (46 to 93 atoms): 43 to 70 s each on one H200.", "search for the weakest cut with the learned potentials PET-MAD-XS and PET-MAD, 2 runs (93 atoms): 134 to 187 s each on 16 vCPUs (Intel Xeon).", "r²SCAN relaxation of one of the parted halves, in our DFT code, 8 runs (46 to 56 atoms): 10 to 16 s each on one H200.", "r²SCAN relaxation of one of the parted halves, in our DFT code, 4 runs (37 to 38 atoms): 64 to 90 s each on 16 vCPUs (AMD EPYC).", "PBEsol relaxation of a bulk crystal, in our DFT code (1 atoms): 5 s on 8 vCPUs (AMD EPYC).", "PBEsol single point, in our DFT code, 3 runs (46 to 93 atoms): 17 to 29 s each on one H200.", "RPBE relaxation of a bulk crystal, in our DFT code (1 atoms): 5 s on 8 vCPUs (AMD EPYC).", "RPBE single point, in our DFT code, 3 runs (46 to 93 atoms): 21 to 29 s each on one H200.", "r²SCAN transmission in our DFT code, 2 runs (183 atoms): 94 to 104 s each on one H200.", "PBEsol transmission in our DFT code (183 atoms): 92 s on one H200.", "LAK transmission in our DFT code (183 atoms): 100 s on one H200.", "PBEsol+SOC transmission in our DFT code (183 atoms): 425 s on one H200."]}